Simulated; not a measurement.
{"formula": "NbZnAl", "space_group": "Amm2", "property": "electric field gradients and quadrupole couplings", "method": {"name": "r²SCAN", "program": "dft", "known_error": "In our tests on 74 crystals, 83 quadrupole couplings of various elements lay typically 10% from the measured ones, and within 25% four times in five, though small ones can be far off."}, "notes": ["The gradients are for atoms at rest. Vzz is the tensor's principal value of largest size. A coupling is the size of eQVzz/h, for the isotope's tabulated quadrupole moment Q (Stone, IAEA, INDC(NDS)-0833, 2021). A site's number counts its element's sites in the structure's order."], "caution": "Some of these results are doubtful; see the notes after them.", "structure": {"cell": {"a": 8.313, "b": 5.064, "c": 8.649}, "sites": [["Nb", "4c", 0.1903, 0, 0], ["Nb", "4c", 0.3151, 0, 0.3281], ["Zn", "2a", 0, 0, 0.4916], ["Zn", "2b", 0.5, 0, 0.8297], ["Zn", "4d", 0, 0.2399, 0.2515], ["Al", "4c", 0.2422, 0, 0.6662], ["Al", "4e", 0.5, 0.2434, 0.0737]], "relaxed_in": "r²SCAN", "starting_structure": "a calculated one from the Materials Project"}, "values": {"sites": {"Nb1": {"Vzz_1e21_V_per_m2": -1.16, "asymmetry": 0.46, "isotope": "93Nb", "quadrupole_coupling_size_MHz": 8.97, "highest_NQR_line_MHz": 1.47}, "Nb2": {"Vzz_1e21_V_per_m2": 1.69, "asymmetry": 0.6, "isotope": "93Nb", "quadrupole_coupling_size_MHz": 13.0, "highest_NQR_line_MHz": 2.11}, "Zn1": {"Vzz_1e21_V_per_m2": -0.91, "asymmetry": 0.01, "isotope": "67Zn", "quadrupole_coupling_size_MHz": 2.69, "highest_NQR_line_MHz": 0.806}, "Zn2": {"Vzz_1e21_V_per_m2": 0.96, "asymmetry": 0.42, "isotope": "67Zn", "quadrupole_coupling_size_MHz": 2.83, "highest_NQR_line_MHz": 0.821}, "Zn3": {"Vzz_1e21_V_per_m2": -0.9, "asymmetry": 0.89, "isotope": "67Zn", "quadrupole_coupling_size_MHz": 2.65, "highest_NQR_line_MHz": 0.715}, "Al1": {"Vzz_1e21_V_per_m2": 1.51, "asymmetry": 0.0, "Vzz_axis": "along a", "isotope": "27Al", "quadrupole_coupling_size_MHz": 5.34, "highest_NQR_line_MHz": 1.6}, "Al2": {"Vzz_1e21_V_per_m2": 0.38, "asymmetry": 0.1, "Vzz_axis": "at 23° to its shortest bond (to Zn)", "isotope": "27Al", "quadrupole_coupling_size_MHz": 1.33, "highest_NQR_line_MHz": 0.399}}}, "ground_state": {"method": "r²SCAN", "program": "dft", "energy_above_hull_meV_per_atom": 8, "magnetic_order": "none"}, "notes_on_the_results": {"notes": ["By Löwdin's projections, Al1's p orbital along the axis of Vzz holds 0.92 electrons, and the two across it 0.96 each on average; Al2's p orbital along the axis of Vzz holds 0.87 electrons, and the two across it 0.87 each on average. These counts move charge from anions to cations, so they compare only between sites with like neighbours, and to about 0.03 electron. In our tests an imbalance of under 0.2 electron followed the gradient poorly.", "At Nb1, Nb2, Zn1, Zn2 and Zn3, a coarser mesh of k-points may change the gradient by up to a quarter, or by 0.04 × 10²¹ V/m² where it is small.", "Where the asymmetry is near 1, Vzz's sign and axis say little.", "The remaining notes are on the crystal's structure and ground state.", "The crystal lies 8 meV per atom above another structure of this formula, one from Alexandria in space group Imma."]}, "run_times": {"this_property": ["r²SCAN single point with electric field gradients, 2 runs (12 atoms): 11 s (500 k-points) and 18 s (1,024 k-points) on 16 vCPUs (AMD EPYC).", "r²SCAN single point (12 atoms, 500 k-points): 15 s on 16 vCPUs (AMD EPYC).", "Together these used 12 vCPU-minutes."]}}